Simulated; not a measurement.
{"material": "amorphous In₄₀Ga₃₂Sn₂₈ oxide", "family": "amorphous oxide semiconductors", "design": {"base": "Ga", "second": "Sn", "second_percent": 28, "third": "In", "third_percent": 40, "fourth": null, "fourth_percent": 0}, "nominal_atomic_percent": {"Ga": 12.12, "In": 15.15, "O": 62.12, "Sn": 10.61}, "method": "One cell of this glass, which learned potentials quenched from the melt and DFT then relaxed. One cell's values scatter about the glass's. Springs kept the hot anions from pairing. So fast a quench leaves more disorder than a real glass has, and the composition may really crystallise or unmix. VASP then calculated the cells in r²SCAN+rVV10 at one k-point, without spin. A cell counts as relaxed if no force is over 0.15 eV/Å. A learned potential proposes how the ions follow a strain or a field, and directions in which it slides are pinned. That can leave one cell's modulus a fifth too high. The moduli are Voigt's averages, an upper bound. Neighbours are counted within 1.32 times the cation's usual distance to its three nearest anions, and their means are over the cations. The mean bond length averages each kind of bond's median. The formation energy is from the elements' crystals and molecules, whose runs had their own cutoff and k-meshes, with no correction. The electrons' responses are plain r²SCAN's. ε∞ is from our DFT code, by perturbation theory on a 3×3×3 mesh, with the cells as VASP had relaxed them. The ions' part of κ is VASP's, with Born charges from a finite field at one k-point. The spectrum is VASP's, of independent electrons on a 3×3×3 mesh, with the empty bands raised by HSE06's shift. Tauc's line is fitted where α is 30,000 to 200,000 per cm, and no gap is given where it ends well below the cells' lowest transitions. The index is at 633 nm, from our DFT code's ε∞, with that spectrum's dispersion.", "check_against_measurements": {"summary": "Against measurements on dense films and bulk glasses of oxides and oxynitrides, this method's mean error, and its root-mean-square error in a change, were: density 1% low and 5% (45 cases); Young's modulus 18% low and 21% (29 cases); index 1% high and 3% (34 cases); dielectric constant κ 3% low and 37% (76 cases); Tauc gap 13% low and 23% (31 cases, and 1 with no value). Over amorphous materials of all sorts, they were 1% high and 2% for 50 bond lengths, and 1% high and 13% for 53 coordination numbers. No formation energy or thermal conductivity was compared. Those cases had ε∞ from VASP's finite field at one k-point, so the index and κ with our DFT code's ε∞ haven't been compared with measurements.", "properties": {"density": {"bar": "met", "least_change_taken_as_resolved": "12%"}, "Young's modulus": {"bar": "missed, with an error in a change of 21% (23% among films), against a bar of 11% and 64% for predicting no change", "least_change_taken_as_resolved": "26%"}, "refractive index": {"bar": "missed, with an error in a change of 4.1% among films, against a bar of 3.5% and 19% for predicting no change", "least_change_taken_as_resolved": "7%"}, "dielectric constant κ": {"bar": "missed, with an error in a change of 37% (45% among films), against a bar of 15% and 90% for predicting no change", "least_change_taken_as_resolved": "57%"}, "mean bond length": {"bar": "missed, with an error in a change of 2.7% among films, against a bar of 2% and 22% for predicting no change", "least_change_taken_as_resolved": "4%"}, "mean coordination number": {"bar": "missed, with an error in a change of 13% (15% among films), against a bar of 10% and 69% for predicting no change", "least_change_taken_as_resolved": "17%"}}}, "atoms_in_the_cell": {"Ga": 13, "In": 15, "O": 62, "Sn": 10}, "density_g_per_cm3": 6.313, "youngs_modulus_gpa": 110.659, "mean_coordination": 5.237, "mean_bond_length_angstrom": 2.047, "formation_energy_ev_per_atom": -1.849, "static_dielectric_constant": 15.818, "refractive_index": 2.087, "bulk_modulus_gpa": 120.0, "shear_modulus_gpa": 41.097, "electronic_dielectric_constant": 4.151, "hse06_gap_between_levels_at_gamma_ev": 2.458, "failures": [], "structure_from_the_learned_potential": {"cubic_cell_side_angstrom": 10.838, "positions_angstrom": {"Ga": [[5.973, 8.988, 5.938], [7.379, 9.609, 1.322], [4.413, 0.04, 7.816], [4.994, 6.309, 5.121], [5.381, 6.987, 2.319], [0.927, 4.147, 0.753], [9.901, 4.141, 6.717], [1.308, 2.378, 5.087], [0.219, 7.294, 0.888], [10.34, 0.43, 10.48], [1.855, 7.522, 3.737], [5.571, 1.318, 1.94], [1.295, 5.131, 8.646]], "In": [[3.102, 6.964, 0.227], [7.885, 6.23, 0.377], [6.024, 1.274, 9.888], [3.183, 7.483, 7.329], [4.889, 4.033, 1.775], [10.592, 10.515, 2.515], [2.065, 9.635, 9.521], [4.484, 1.381, 4.816], [1.562, 9.99, 5.538], [4.235, 9.559, 3.031], [8.82, 2.897, 1.982], [7.879, 0.094, 4.351], [8.524, 7.619, 3.725], [2.125, 2.063, 9.436], [4.106, 3.78, 7.061]], "O": [[3.182, 10.637, 4.42], [0.352, 8.425, 8.517], [8.704, 4.647, 3.374], [0.989, 0.457, 0.987], [4.802, 5.89, 0.9], [5.753, 8.768, 1.821], [5.3, 5.362, 3.548], [5.105, 1.889, 7.849], [7.258, 6.712, 2.281], [8.637, 7.619, 7.758], [1.465, 5.863, 0.841], [6.824, 6.022, 5.556], [9.748, 6.614, 5.11], [3.795, 5.751, 6.325], [5.646, 7.807, 7.41], [0.094, 3.759, 5.182], [9.717, 6.929, 10.495], [6.704, 3.051, 2.658], [7.587, 8.983, 5.12], [5.317, 10.674, 6.192], [3.413, 7.647, 2.574], [2.313, 2.929, 0.551], [0.955, 9.144, 3.564], [8.591, 9.488, 2.73], [5.805, 2.95, 5.39], [1.657, 7.823, 5.796], [5.926, 0.371, 3.546], [4.856, 8.091, 4.737], [5.172, 2.479, 0.453], [10.319, 9.608, 6.174], [8.16, 0.947, 6.293], [10.071, 2.59, 7.839], [8.241, 4.223, 0.321], [3.034, 2.61, 5.689], [7.539, 8.621, 10.561], [8.24, 3.686, 5.92], [5.923, 10.293, 8.838], [3.944, 0.211, 1.575], [0.736, 0.536, 9.068], [10.795, 3.785, 2.204], [1.671, 5.752, 3.779], [0.805, 1.004, 6.233], [10.204, 6.903, 2.474], [0.249, 4.14, 9.86], [2.458, 3.708, 8.323], [6.892, 0.472, 0.858], [6.045, 4.352, 7.682], [0.242, 5.622, 7.231], [9.612, 2.016, 0.135], [3.455, 0.5, 9.419], [7.6, 2.223, 8.926], [1.188, 1.455, 3.497], [2.961, 9.59, 7.46], [3.993, 2.491, 2.905], [9.125, 10.594, 8.901], [1.56, 8.452, 0.351], [9.205, 1.177, 3.163], [9.861, 9.659, 0.405], [4.004, 8.421, 9.885], [2.506, 6.435, 8.991], [8.752, 4.853, 8.199], [6.593, 6.485, 9.519]], "Sn": [[10.633, 5.198, 3.701], [9.145, 3.388, 9.557], [10.526, 7.6, 6.718], [6.977, 2.527, 7.053], [9.965, 0.56, 7.259], [9.377, 8.649, 9.46], [7.039, 4.25, 4.349], [2.445, 1.463, 1.981], [7.204, 6.016, 7.624], [5.886, 8.396, 9.399]]}}, "structure_relaxed_by_dft": {"cubic_cell_side_angstrom": 10.814, "positions_angstrom": {"Ga": [[5.964, 8.986, 5.928], [7.379, 9.596, 1.313], [4.381, 0.054, 7.805], [4.991, 6.302, 5.106], [5.361, 6.976, 2.318], [0.936, 4.143, 0.775], [9.878, 4.136, 6.705], [1.298, 2.373, 5.055], [0.202, 7.295, 0.895], [10.294, 0.412, 10.442], [1.864, 7.491, 3.743], [5.602, 1.345, 1.944], [1.298, 5.12, 8.644]], "In": [[3.097, 6.968, 0.248], [7.835, 6.21, 0.392], [6.002, 1.275, 9.869], [3.177, 7.472, 7.33], [4.826, 4.031, 1.763], [10.582, 10.488, 2.494], [2.05, 9.627, 9.512], [4.471, 1.374, 4.8], [1.564, 9.975, 5.512], [4.25, 9.545, 2.996], [8.794, 2.882, 1.976], [7.879, 0.093, 4.35], [8.496, 7.593, 3.743], [2.091, 2.069, 9.432], [4.084, 3.78, 7.043]], "O": [[3.178, 10.605, 4.381], [0.356, 8.391, 8.51], [8.672, 4.637, 3.353], [1.01, 0.45, 0.942], [4.806, 5.881, 0.878], [5.732, 8.748, 1.743], [5.27, 5.328, 3.537], [5.081, 1.9, 7.84], [7.233, 6.699, 2.305], [8.614, 7.597, 7.736], [1.459, 5.866, 0.842], [6.824, 6.02, 5.531], [9.727, 6.579, 5.116], [3.786, 5.752, 6.315], [5.622, 7.798, 7.396], [0.09, 3.756, 5.166], [9.679, 6.89, 10.479], [6.682, 3.024, 2.644], [7.593, 8.964, 5.138], [5.3, 10.671, 6.179], [3.414, 7.62, 2.556], [2.342, 2.942, 0.566], [0.955, 9.115, 3.549], [8.575, 9.454, 2.733], [5.792, 2.934, 5.366], [1.671, 7.8, 5.775], [5.923, 0.341, 3.536], [4.877, 8.085, 4.685], [5.17, 2.498, 0.444], [10.303, 9.58, 6.169], [8.149, 0.944, 6.29], [10.053, 2.583, 7.83], [8.233, 4.216, 0.332], [3.021, 2.603, 5.675], [7.526, 8.606, 10.524], [8.217, 3.674, 5.901], [5.9, 10.275, 8.819], [3.966, 0.216, 1.543], [0.717, 0.529, 9.019], [10.772, 3.757, 2.218], [1.678, 5.712, 3.766], [0.794, 1.003, 6.205], [10.175, 6.889, 2.489], [0.26, 4.103, 9.851], [2.455, 3.697, 8.308], [6.919, 0.497, 0.848], [6.025, 4.354, 7.652], [0.248, 5.615, 7.225], [9.591, 2.004, 0.14], [3.428, 0.511, 9.416], [7.579, 2.229, 8.912], [1.181, 1.424, 3.468], [2.942, 9.582, 7.441], [3.977, 2.486, 2.909], [9.089, 10.552, 8.888], [1.556, 8.451, 0.363], [9.194, 1.172, 3.153], [9.844, 9.609, 0.42], [3.977, 8.424, 9.864], [2.521, 6.42, 8.993], [8.731, 4.85, 8.188], [6.561, 6.47, 9.5]], "Sn": [[10.605, 5.185, 3.691], [9.122, 3.381, 9.543], [10.514, 7.578, 6.705], [6.955, 2.521, 7.037], [9.949, 0.554, 7.255], [9.348, 8.604, 9.436], [7.014, 4.237, 4.33], [2.456, 1.444, 1.962], [7.183, 6.01, 7.608], [5.86, 8.384, 9.391]]}}, "run_times": ["r²SCAN response to a field in our DFT code, 4 runs (100 to 103 atoms): 30 to 34 s each on one H100."]}